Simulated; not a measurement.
{"series": "Loss of OSiMe3 from MCl(OSiMe3) as a radical, in the gas", "what_changes": "the central atom, M", "about": "These values are gathered from the members' own records, and the series may have further members that aren't given here. A pair of members is compared in the methods that have both. The methods disagree on it if two put it in opposite orders, each by more than any stated margin, and it's otherwise too close to tell if one is within that margin. Signs are counted likewise. A percentage is null where the mean size is within the margin. Agreement between methods doesn't show that they're right.", "quantities": [{"quantity": "the reaction's enthalpy at 298 K, in kJ/mol", "methods_and_checks": ["Single points, in Gaussian bases, on PBE0-D3(BJ) structures, with shared vibrational and spin–orbit terms. CCSD(T) is in a triple-zeta basis, with MP2's correction to quadruple zeta. A member may never have been made. The check that follows covers only the members that are marked as within it. On 36 measured main-group bond enthalpies (nearly all to H, halogens or alkyls, and none of them to Ga or In), ωB97M-V is off by a mean of 10 kJ/mol (3.1%), and passes the marks that were set beforehand."], "members": [{"member": "MgCl(OSiMe3)", "ωB97M-V": 479.4, "PBE0-D3(BJ)": 450.4, "r²SCAN-D4": 451.7, "ωB97M(2)": 468.9, "CCSD(T)": 489.6}, {"member": "ZnCl(OSiMe3)", "note": "ωB97M-V's reaction energy is 28 kJ/mol below CCSD(T)'s 456 (both electronic), so the main value is unsure.", "ωB97M-V": 420.6, "PBE0-D3(BJ)": 402.9, "r²SCAN-D4": 402.9, "ωB97M(2)": 431.8, "CCSD(T)": 448.6}, {"member": "SeCl(OSiMe3)", "ωB97M-V": 274.6, "PBE0-D3(BJ)": 269.4, "r²SCAN-D4": 263.1, "ωB97M(2)": 286.8, "CCSD(T)": 281.7}, {"member": "TeCl(OSiMe3)", "note": "TeCl has a degenerate ground state, whose spin–orbit lowering (about 22 kJ/mol to first order) is treated only roughly, and may be missed in part or wholly. Every method shares that error.", "ωB97M-V": 272.8, "PBE0-D3(BJ)": 267.2, "r²SCAN-D4": 261.1, "ωB97M(2)": 285.9, "CCSD(T)": 283.3}], "agreement": {"margin": 4.0, "all methods": {"on_each_member's_sign": {"agree": 4, "disagree": 0}, "on_each_pair's_order": {"agree": 5, "disagree": 0, "too_close_to_tell": 1}}, "PBE0-D3(BJ) against ωB97M-V": {"on_each_member's_sign": {"agree": 4, "disagree": 0}, "on_each_pair's_order": {"agree": 5, "disagree": 0, "too_close_to_tell": 1}, "mean_difference": -14.4, "mean_absolute_difference_as_percent_of_the_mean_size": 4.0, "mean_absolute_difference_in_changes_between_members_as_percent_of_their_mean_size": 10.9}, "r²SCAN-D4 against ωB97M-V": {"on_each_member's_sign": {"agree": 4, "disagree": 0}, "on_each_pair's_order": {"agree": 5, "disagree": 0, "too_close_to_tell": 1}, "mean_difference": -17.2, "mean_absolute_difference_as_percent_of_the_mean_size": 4.7, "mean_absolute_difference_in_changes_between_members_as_percent_of_their_mean_size": 7.1}, "ωB97M(2) against ωB97M-V": {"on_each_member's_sign": {"agree": 4, "disagree": 0}, "on_each_pair's_order": {"agree": 5, "disagree": 0, "too_close_to_tell": 1}, "mean_difference": 6.5, "mean_absolute_difference_as_percent_of_the_mean_size": 3.2, "mean_absolute_difference_in_changes_between_members_as_percent_of_their_mean_size": 9.4}, "CCSD(T) against ωB97M-V": {"on_each_member's_sign": {"agree": 4, "disagree": 0}, "on_each_pair's_order": {"agree": 5, "disagree": 0, "too_close_to_tell": 1}, "mean_difference": 14.0, "mean_absolute_difference_as_percent_of_the_mean_size": 3.9, "mean_absolute_difference_in_changes_between_members_as_percent_of_their_mean_size": 8.2}}}, {"quantity": "the length of the bond that breaks, in Å", "methods_and_checks": ["Relaxed in PBE0-D3(BJ), in the DFT code. On 33 measured gas-phase bond lengths, PBE0-D3(BJ) is off by a mean of 0.009 Å (0.5%), and passes the marks that were set beforehand."], "members": [{"member": "MgCl(OSiMe3)", "PBE0-D3(BJ)": 1.775}, {"member": "ZnCl(OSiMe3)", "PBE0-D3(BJ)": 1.74}, {"member": "SeCl(OSiMe3)", "PBE0-D3(BJ)": 1.762}, {"member": "TeCl(OSiMe3)", "PBE0-D3(BJ)": 1.927}]}]}